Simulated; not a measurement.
{"material": "BeCo on AlGaN₂(0001)", "family": "contacts to nitride semiconductors", "design": {"semiconductor": "AlGaN2", "face": "(0001)", "contact": "BeCo"}, "name": "BeCo on AlGaN₂(0001)", "semiconductor": "AlGaN2", "semiconductor_face": "(0001)", "contact": "BeCo", "contact_structure": "relaxed from COD 9008806", "contact_space_group": "Pm-3m", "spin": "collinear, started from parallel moments", "terminating_element": null, "segregated_element": null, "method": "Periodic cells of alternating semiconductor and contact, each with two interfaces and its own orientation of the contact, which takes the strain. The learned potential PET-MAD chose each cell's endings and arrangement. Our DFT code then relaxed all but the semiconductor's middle in r²SCAN (PAW, 480 eV). A barrier joins r²SCAN's Fermi level to the bulk's HSE06 band edges through the electrostatic potential in that middle, with spin–orbit coupling in the valence edge. It is the named face's, and the interface energy is the mean of that face's and the opposite one's. The interface energy is against the bulk semiconductor and the strained contact, whose strain energy is r²SCAN's, at the chemical potentials given, which are in the middle of any range that is left free, and against the pure element for any added atoms. What any stress in that crystal adds to their difference is taken out. The comparison with measurements doesn't test that strain energy. The interface energy with no reservoir has each cell at the potentials that favour it least, of those that the two crystals allow with the difference between the two mixed elements held as given. A relaxation has settled once its forces are under 0.12 eV/Å and the next step promises under 0.03 eV, or once they are under 0.35 eV/Å and two steps have gained under 0.03 eV.", "check_against_measurements": {"summary": "This method failed its comparison with measurements on such contacts. Against published electron barriers of 13 contacts on GaN and AlN, it was 1.16 eV off (root mean square), though studies of n-type and p-type layers differ by more than that among themselves. Within one study, the difference between two contacts was 1.00 eV off, which is worse than the 0.42 eV of predicting none. AlGaN₂, BN, most compounds and interface energies are unchecked. That comparison came before the search was made to favour stoichiometric faces, and a rerun of most of its cases was still worse than predicting none. The calculated gaps of GaN and AlN are 3.15 and 5.61 eV, against a measured 3.43 (Liu et al., MRS Proceedings) and 6.02 (Physical Review B 82, 075208, 2010). So these values are this method's, and aren't known to be a real contact's.", "properties": {}}, "notes": ["with one cell, the barrier is that of the arrangement found, and another search could give a different one", "across this face the ordered alloy is a stack of pure planes, and each face is tried with only three of its four endings, so which parent compound's layer the contact meets, and a surplus of up to a plane, needn't be a preference", "on this polar face the barrier is rough, as the potential's slope in the semiconductor's middle is followed in a straight line to the face", "every interface is clean and at 0 K; the search lets the outer 3 to 4 Å of each crystal mix, which for a reactive metal can take up most or all of the contact, as that may be only 11 Å thick", "the search is short and can miss the lowest arrangement, and the barriers have no image lowering or band bending", "the k-mesh is shifted to leave out the zone's centre, so states at a band's very edge aren't sampled; a negative barrier means that the Fermi level lies in the band, and its size is rough", "VASP supplied the band edges' small steps from the k-mesh to the true extrema, and the spin–orbit shift", "the two mixed elements' chemical potentials differ as the energies of formation of AlN and GaN do, or as nearly as the contact allows", "in choosing the cells, any more or less N than a stoichiometric face has was priced at whichever end of the semiconductor's range of chemical potentials favours it least", "AlGaN₂ is an ordered crystal, which stands for the alloy with equal parts", "the search could add or remove outer atoms, so the element that meets the contact needn't be the one that usually ends this face"], "caution": "Some of these results are doubtful; see the notes after them.", "electron_barrier_eV": 1.83, "hole_barrier_eV": 2.36, "hse06_band_gap_eV": 4.18, "interface_energy_J_per_m2": 0.83, "interface_energy_with_no_reservoir_J_per_m2": 1.69, "values_are": "means over the cells", "cells_without_a_result": 1, "barrier_standard_error_eV": 0.27, "barrier_standard_error_is": "from the 0.27 eV by which such a contact's cells usually scatter", "chemical_potentials_against_the_elements_eV": {"Al": -2.6, "Ga": -0.65, "N": -0.65, "Be": -0.19, "Co": -0.19}, "cells": [{"contact_face": "(111)", "contact_strains_percent": [-0.2, -0.2], "area_angstrom2": 34.3, "formula": "Al16Be30Co24Ga16N36", "electron_barrier_eV": 1.83, "hole_barrier_eV": 2.36, "interface_energy_J_per_m2": 0.83, "rough_electron_barrier_at_the_opposite_face_eV": 1.24, "k_mesh": [6, 6, 1], "largest_force_eV_per_angstrom": 0.094, "relaxation_settled": true, "thickest_mixed_layer_angstrom": 0.0, "contact_atoms": 54, "contact_atoms_over_3.6_angstrom_from_the_semiconductors": 31, "structure_from_the_learned_potential": {"lattice_angstrom": [[6.291, 0.0, 0.0], [-3.145, 5.448, 0.0], [0.06, 1.71, 34.748]], "species": ["Be", "Be", "Be", "Co", "Co", "Co", "Be", "Be", "Be", "Co", "Co", "Co", "Be", "Be", "Be", "Be", "N", "N", "N", "N", "Ga", "Ga", "Ga", "Ga", "N", "N", "N", "N", "Al", "Al", "Al", "Al", "N", "N", "N", "N", "Ga", "Ga", "Ga", "Ga", "N", "N", "N", "N", "Al", "Al", "Al", "Al", "N", "N", "N", "N", "Ga", "Ga", "Ga", "Ga", "N", "N", "N", "N", "Al", "Al", "Al", "Al", "N", "N", "N", "N", "Ga", "Ga", "Ga", "Ga", "N", "N", "N", "N", "Al", "Al", "Al", "Al", "Be", "Be", "N", "N", "N", "Be", "N", "Be", "Be", "Co", "Co", "Co", "Be", "Be", "Be", "Co", "Co", "Co", "Be", "Be", "Be", "Co", "Co", "Co", "Be", "Be", "Be", "Co", "Co", "Co", "Be", "Be", "Be", "Co", "Co", "Co", "Be", "Be", "Be", "Co", "Co", "Co"], "cartesian_positions_angstrom": [[0.536, 4.531, -15.031], [0.529, 0.92, -15.03], [3.658, 2.721, -15.028], [-0.541, 2.728, -14.26], [2.635, 4.552, -14.259], [2.628, 0.889, -14.26], [1.573, 2.723, -13.743], [4.72, 0.907, -13.549], [-1.572, 4.538, -13.535], [0.566, 1.002, -12.767], [0.59, 4.456, -12.768], [3.566, 2.707, -12.769], [2.748, 4.697, -12.094], [-0.726, 2.752, -12.095], [2.696, 0.716, -12.095], [1.572, 2.72, -11.691], [3.144, 5.431, -10.639], [-1.559, 2.728, -10.637], [3.135, 0.008, -10.638], [1.573, 2.723, -10.119], [-1.572, 4.539, -9.924], [-0.029, 1.748, -9.82], [3.217, 1.822, -9.819], [1.531, 4.597, -9.818], [-1.572, 4.54, -7.944], [3.181, 1.802, -7.884], [-0.029, 1.791, -7.885], [1.566, 4.577, -7.884], [1.573, 2.723, -7.374], [-1.567, 2.727, -7.294], [3.146, 5.441, -7.294], [3.14, 0.002, -7.293], [0.004, -0.005, -5.421], [-1.572, 2.732, -5.421], [3.137, -0.001, -5.42], [1.572, 2.724, -5.465], [1.57, 4.533, -4.76], [3.139, 1.822, -4.759], [-1.574, 4.541, -4.741], [0.006, 1.819, -4.759], [1.573, 4.54, -2.798], [3.145, 1.816, -2.798], [-1.573, 4.54, -2.798], [0.0, 1.816, -2.798], [0.0, 0.0, -2.226], [-1.573, 2.724, -2.226], [3.145, 0.0, -2.226], [1.573, 2.724, -2.226], [0.0, 0.0, -0.334], [-1.573, 2.724, -0.334], [3.145, 0.0, -0.334], [1.573, 2.724, -0.334], [1.573, 4.54, 0.334], [3.145, 1.816, 0.334], [-1.573, 4.54, 0.334], [0.0, 1.816, 0.334], [1.573, 4.54, 2.3], [3.145, 1.816, 2.3], [-1.573, 4.54, 2.3], [0.0, 1.816, 2.3], [0.0, 0.0, 2.872], [-1.573, 2.724, 2.872], [3.145, 0.0, 2.872], [1.573, 2.724, 2.872], [-0.002, 0.002, 4.775], [-1.577, 2.727, 4.764], [3.143, 0.001, 4.774], [1.571, 2.719, 4.775], [1.571, 4.537, 5.414], [3.152, 1.819, 5.428], [-1.574, 4.536, 5.426], [-0.011, 1.822, 5.428], [3.16, 1.819, 7.4], [-1.572, 4.534, 7.396], [-0.02, 1.826, 7.399], [1.576, 4.53, 7.398], [1.577, 2.705, 7.931], [3.145, -0.006, 7.93], [0.0, 0.011, 7.925], [4.711, 2.737, 8.039], [0.024, 2.588, 10.548], [1.558, 4.48, 10.036], [1.482, 2.674, 9.815], [3.218, 0.06, 9.814], [0.038, -0.06, 9.8], [1.635, 0.888, 10.112], [4.698, 2.76, 10.019], [-2.384, 4.13, 10.542], [4.032, 1.273, 10.549], [2.503, 2.668, 11.49], [-0.412, 4.609, 11.489], [-0.336, 0.582, 11.56], [-1.518, 2.629, 12.237], [1.603, 4.421, 12.463], [1.661, 0.822, 12.476], [3.779, 0.861, 12.959], [-2.528, 4.379, 13.005], [0.51, 2.61, 12.96], [2.649, 2.612, 13.77], [-0.441, 4.463, 13.772], [-0.449, 0.785, 13.824], [1.634, 4.429, 14.549], [1.64, 0.8, 14.562], [-1.514, 2.621, 14.506], [0.572, 2.618, 15.238], [-2.559, 4.428, 15.258], [3.748, 0.81, 15.238], [-0.458, 0.801, 16.015], [2.677, 2.611, 16.002], [-0.461, 4.439, 16.002], [1.636, 4.431, 16.732], [1.636, 0.8, 16.778], [-1.512, 2.621, 16.737], [0.584, 2.62, 17.489], [-2.562, 4.429, 17.494], [3.737, 0.8, 17.489], [-0.453, 0.811, 18.243], [2.687, 2.604, 18.235], [-0.473, 4.436, 18.235], [1.634, 4.433, 18.917], [1.635, 0.801, 18.992], [-1.511, 2.617, 18.981]]}, "structure_relaxed_in_r2scan": {"lattice_angstrom": [[6.291, 0.0, 0.0], [-3.145, 5.448, 0.0], [0.012, 1.817, 35.161]], "species": ["Be", "Be", "Be", "Co", "Co", "Co", "Be", "Be", "Be", "Co", "Co", "Co", "Be", "Be", "Be", "Be", "N", "N", "N", "N", "Ga", "Ga", "Ga", "Ga", "N", "N", "N", "N", "Al", "Al", "Al", "Al", "N", "N", "N", "N", "Ga", "Ga", "Ga", "Ga", "N", "N", "N", "N", "Al", "Al", "Al", "Al", "N", "N", "N", "N", "Ga", "Ga", "Ga", "Ga", "N", "N", "N", "N", "Al", "Al", "Al", "Al", "N", "N", "N", "N", "Ga", "Ga", "Ga", "Ga", "N", "N", "N", "N", "Al", "Al", "Al", "Al", "Be", "Be", "N", "N", "N", "Be", "N", "Be", "Be", "Co", "Co", "Co", "Be", "Be", "Be", "Co", "Co", "Co", "Be", "Be", "Be", "Co", "Co", "Co", "Be", "Be", "Be", "Co", "Co", "Co", "Be", "Be", "Be", "Co", "Co", "Co", "Be", "Be", "Be", "Co", "Co", "Co"], "cartesian_positions_angstrom": [[0.54, 4.495, -15.314], [0.546, 0.937, -15.289], [3.632, 2.708, -15.295], [-0.617, 2.732, -14.335], [2.657, 4.607, -14.342], [2.684, 0.808, -14.332], [1.568, 2.695, -14.066], [4.746, 0.925, -13.63], [-1.585, 4.549, -13.623], [0.65, 1.125, -13.005], [0.682, 4.315, -13.038], [3.399, 2.72, -13.021], [2.838, 4.873, -12.131], [-0.913, 2.724, -12.138], [2.798, 0.564, -12.135], [1.566, 2.712, -11.863], [3.118, 5.394, -10.577], [-1.512, 2.726, -10.582], [3.114, 0.052, -10.582], [1.571, 2.724, -10.278], [-1.571, 4.539, -9.899], [-0.004, 1.744, -9.832], [3.209, 1.849, -9.835], [1.512, 4.579, -9.835], [-1.571, 4.54, -7.914], [3.17, 1.819, -7.878], [-0.01, 1.794, -7.876], [1.557, 4.56, -7.877], [1.573, 2.724, -7.346], [-1.562, 2.727, -7.304], [3.143, 5.437, -7.306], [3.138, 0.008, -7.304], [0.001, -0.006, -5.418], [-1.568, 2.728, -5.417], [3.14, 0.002, -5.417], [1.573, 2.724, -5.441], [1.57, 4.536, -4.76], [3.144, 1.821, -4.76], [-1.573, 4.54, -4.749], [0.005, 1.815, -4.76], [1.573, 4.54, -2.798], [3.145, 1.816, -2.798], [-1.573, 4.54, -2.798], [0.0, 1.816, -2.798], [0.0, 0.0, -2.226], [-1.573, 2.724, -2.226], [3.145, 0.0, -2.226], [1.573, 2.724, -2.226], [0.0, 0.0, -0.334], [-1.573, 2.724, -0.334], [3.145, 0.0, -0.334], [1.573, 2.724, -0.334], [1.573, 4.54, 0.334], [3.145, 1.816, 0.334], [-1.573, 4.54, 0.334], [0.0, 1.816, 0.334], [1.573, 4.54, 2.3], [3.145, 1.816, 2.3], [-1.573, 4.54, 2.3], [0.0, 1.816, 2.3], [0.0, 0.0, 2.872], [-1.573, 2.724, 2.872], [3.145, 0.0, 2.872], [1.573, 2.724, 2.872], [0.001, 0.003, 4.766], [-1.574, 2.725, 4.757], [3.143, 0.002, 4.765], [1.572, 2.722, 4.765], [1.572, 4.54, 5.418], [3.152, 1.82, 5.433], [-1.574, 4.533, 5.432], [-0.007, 1.822, 5.433], [3.159, 1.822, 7.39], [-1.577, 4.528, 7.388], [-0.013, 1.828, 7.39], [1.572, 4.542, 7.377], [1.58, 2.72, 7.944], [3.137, -0.004, 7.945], [-0.001, 0.011, 7.944], [4.716, 2.727, 8.047], [0.038, 2.699, 10.526], [1.568, 4.531, 10.106], [1.502, 2.72, 9.815], [3.182, 0.06, 9.816], [0.034, -0.056, 9.814], [1.583, 0.906, 10.157], [4.716, 2.726, 9.982], [-2.379, 4.121, 10.521], [3.938, 1.314, 10.527], [2.285, 2.72, 11.665], [-0.362, 4.84, 11.668], [-0.337, 0.597, 11.679], [-1.569, 2.721, 11.838], [1.574, 4.532, 12.668], [1.58, 0.908, 12.701], [3.812, 1.132, 13.056], [-2.475, 4.288, 13.079], [0.262, 2.723, 13.055], [2.444, 2.699, 13.978], [-0.42, 4.684, 13.983], [-0.44, 0.78, 13.997], [1.592, 4.53, 14.721], [1.578, 0.89, 14.766], [-1.582, 2.736, 14.692], [0.59, 2.728, 15.462], [-2.648, 4.566, 15.482], [3.663, 0.838, 15.461], [-0.529, 0.945, 16.193], [2.672, 2.692, 16.189], [-0.536, 4.496, 16.189], [1.588, 4.526, 16.888], [1.581, 0.892, 17.009], [-1.561, 2.716, 17.084], [0.56, 2.73, 17.689], [-2.636, 4.542, 17.694], [3.681, 0.87, 17.684], [-0.501, 0.946, 18.467], [2.667, 2.672, 18.473], [-0.562, 4.523, 18.473], [1.585, 4.528, 19.094], [1.576, 0.9, 19.277], [-1.557, 2.714, 19.284]]}}], "notes_on_the_results": {"notes": ["in cell 1 the two interfaces together hold much more N than the semiconductor's formula gives, as the search could add and remove atoms; a real contact with less N to draw on could have another barrier", "the search could add or remove atoms at the chemical potentials given, as if from a reservoir, and the interface energy includes what that gained; had the two crystals been their only source, with pure elements left over or the alloy's proportions shifted, the same cells would give 1.69 J/m², or less if those elements reacted in turn", "the learned potential has no spin; in r²SCAN the moments were started parallel, and some may have turned over; no other start was tried, though another order may lie lower, and the real crystal may be antiferromagnetic or nonmagnetic"]}, "run_times": ["structure search with the learned potential PET-MAD, 2 runs (122 to 152 atoms): 617 to 651 s each on 16 vCPUs (AMD EPYC).", "r²SCAN single point in our DFT code, with no result: 8,128 s on 16 vCPUs (AMD EPYC).", "r²SCAN relaxation in our DFT code (122 atoms): 3,539 s on 16 vCPUs (AMD EPYC).", "r²SCAN single point in our DFT code (122 atoms): 350 s on 16 vCPUs (AMD EPYC).", "r²SCAN relaxation of the bulk contact, strained and unstrained, in our DFT code (2 atoms): 16 s on 4 vCPUs (AMD EPYC)."]}